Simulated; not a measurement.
{"material": "amorphous SiO₂/largely crystalline HfO₂ with an oxide layer of 50% Ga and 50% Yb", "family": "dipole layers between amorphous silica and largely crystalline hafnia", "design": {"dopant": "Ga", "codopant": "Yb", "share": 50}, "added_cations_1e14_per_cm2": {"Ga": 3.63, "Yb": 3.63}, "method": "Learned potentials made this structure. NEP89 quenched the two films, and PET-MAD relaxed them, and then, with every mass set to 25 u, melted the middle of the stack at 5000 K, held it at 3200 K for 4.5 ps, cooled it to 1400 K in 9 ps and then to 100 K, and relaxed it. r²SCAN in VASP at 420 eV (PAW, Γ point, dipole correction) then relaxed it for up to 12 steps, towards 0.12 eV/Å. Atoms tagged 0 stayed where the potentials put them, and those tagged 2 moved as one body. A threshold shift is the vacuum step of a blank, which is the same stack with a layer of HfO₂, less this stack's. The learned potential is poor for open 4f shells, so it melted Lu in place of Yb, and only the DFT relaxation tells the two apart. There Yb is trivalent, with its 4f electrons held in the core, so their levels are left out of the gap. Our DFT code has no PAW file of Eu, Gd or Yb with 4f in the core, so VASP calculated these cells. The undoped ones are our DFT code's.", "check_against_measurements": {"summary": "This method missed its check against measured shifts twice. At first, against the stack with no layer, only three of La, Al, Y, Mg and Sc had the right sign, where four were asked. The blank was brought in after that, and Ti, Ta, Sr and three lanthanides were tried, the last with Y standing in for them in the melt. Differences between layers were then 0.32 V off (root mean square), where 0.25 was allowed and predicting no change gives 0.44. Against the blank, ten of the 11 shifts were too negative, and two of the three measured as positive weren't reproduced. The most negative shift was about twice the largest reported for it, and for the four new elements with negative measured shifts, differences were no better than predicting none. So the check supports a large change's direction, and not its size. Most measured doses are unknown, and two values are inferred from abstracts. The other elements, and the gap, thickness and energy, are unchecked.", "properties": {"threshold shift": {"bar": "missed, with differences between layers 0.32 V off, where 0.25 was allowed and predicting no change gives 0.44, and two of three measured positive shifts not reproduced", "least_change_taken_as_resolved": "0.75 V"}}}, "limits": "There is no silicon channel, gate metal or fixed charge, and the layer was put at the interface by hand. The potentials have no explicit long-range electrostatics. PET-MAD's energies favour large dipoles more than r²SCAN's do, so it probably exaggerates differences between layers. The slab's free faces can set its gap. The melt's height is fixed by an assumed volume for each oxide, which the added thickness mostly repeats.", "zero_of_the_shifts": "The blank only adds HfO₂ to HfO₂, which should shift nothing, yet its vacuum step lies 0.26 ± 0.05 V from that of the stack with no layer, for an unknown cause. So the zero of these shifts is unsure by about that much, and those from the blank were mostly more negative than the measured ones.", "cells": 128, "threshold_shift_V": {"mean": 0.029, "standard_error": 0.077}, "added_thickness_angstrom": {"mean": 2.25, "standard_error": 0.023}, "slab_gap_r2SCAN_plus_HSE06_opening_eV": {"mean": 4.859, "standard_error": 0.064}, "energy_per_cation_from_crystalline_oxide_eV": {"mean": 0.203, "standard_error": 0.027}, "single_cells_shifts_V": [-0.89, 0.87, -0.24, -1.11, -1.12, 1.4, 0.27, -0.92, 0.13, -1.42, 0.36, -0.18, -1.04, -1.41, 0.73, 0.06, 0.68, 0.6, -1.11, 0.74, -0.64, 0.77, 0.15, -1.43, 0.86, 0.53, -0.56, -2.07, -0.3, 0.58, -0.38, 0.55, -0.36, 0.64, 0.9, 0.92, -0.74, -0.67, -0.22, -0.91, 0.97, 0.02, 1.26, 0.81, 1.31, 1.5, -0.09, -0.49, 0.58, 0.38, 0.38, 0.27, -0.89, 0.48, 0.73, 0.99, -1.05, -2.22, -0.59, -1.76, 1.35, 1.12, -0.15, -0.91, 0.28, 1.06, -0.19, 0.48, -0.2, 0.14, -1.0, 0.88, 1.73, -0.01, 0.39, -0.06, 0.58, 0.39, -1.43, -0.91, -2.12, 0.11, -0.0, -0.91, -0.03, -1.67, 0.59, 0.17, -0.41, -0.92, -0.02, 0.89, 0.35, 0.83, 0.84, 1.39, -1.22, 0.43, -0.21, -0.34, 0.76, 0.62, 1.67, 0.7, -1.04, -0.33, -1.62, 0.21, 0.63, -1.56, -0.3, -0.13, 0.11, 0.31, 0.73, -0.28, -0.37, -0.7, 1.34, 0.41, 0.2, 0.76, 0.74, 0.64, 0.12, 0.92, 1.44, -0.13], "report": "Means over 128 cells, each ± its standard error. Learned potentials melted, quenched and relaxed them, and r²SCAN relaxed their middles further.\nThreshold shift from the blank: +0.03 ± 0.08 V. Single cells scatter by 0.88 V, with quartiles of −0.57, +0.14 and +0.70 V.\nThat is a dipole of +0.01 ± 0.03 D for each added cation, counted positive where the hafnia's side is positive.\nFrom the stack with no layer, the shift would be +0.29 ± 0.08 V. The check against measurements didn't settle which zero is better.\nFormal ionic charges on the same atoms, with no electronic screening, would give −0.00 ± 0.29 V from the blank.\nNo measured shift was compared for Ga.\nNo measured shift was compared for Yb.\nGa: effective coordination number 4.1, with Ga–O bonds of 1.88 Å. Of its oxygens, 39% also bind Si and 57% Hf. Its depths have a standard deviation of 2.2 Å.\nYb: effective coordination number 5.1, with Yb–O bonds of 2.20 Å. Of its oxygens, 46% also bind Si and 58% Hf. Its depths have a standard deviation of 2.0 Å.\nAgainst the stack with no layer, Si–O–Si bridges change by −3.0 ± 0.2 a cell, and oxygens on just one Si by +6.2 ± 0.4. Against the blank, whose HfO₂ itself opens about two bridges, they change by −1.0 ± 0.2 and +2.1 ± 0.4.\nThickness added to the stack with no layer: +2.25 ± 0.02 Å. The melt was held 2.30 Å taller, by an assumed 31.8 Å³ for each added cation with its oxygen, so this thickness mostly repeats an input.\nGap of the whole slab: 4.86 ± 0.06 eV, against 5.09 in the blank. It is r²SCAN's mean of 3.78 eV, plus the 1.08 eV that HSE06 adds in 4 of the cells.\nIn r²SCAN the highest filled state lies 93% on O, with 19% in the two unmelted outer layers. In r²SCAN the lowest empty state lies 54% on Hf, 26% on O, 12% on Ga, with 52% in the two unmelted outer layers. A state's shares are of its weight inside VASP's PAW spheres, and another division would give other shares.\nEnergy to take in a cation from Ga₂O₃ (space group 12, relaxed in r²SCAN in VASP) and Yb₂O₃ (space group 206, relaxed in r²SCAN in VASP): +0.20 ± 0.03 eV. It includes what the fast quench leaves in the glass.\nThe learned potential is poor for open 4f shells, so it melted Lu in place of Yb, and only the DFT relaxation tells the two apart. The undoped ones are our DFT code's.\nr²SCAN's root mean square force on the melted atoms was 0.25 eV/Å before it relaxed them. The largest force left in a cell has a median of 0.20 eV/Å, and is at most 1.40.", "run_times": ["melt and quench of 2 cells with the learned potential PET-MAD, 64 runs (164 atoms): 2,583 to 5,877 s each on 4 vCPUs (AMD EPYC, Intel Xeon).", "r²SCAN relaxation in VASP, 128 runs (164 atoms): 961 to 6,635 s each on 16 vCPUs (AMD EPYC, Intel Xeon).", "HSE06 single point in VASP, 4 runs (164 atoms): 1,147 to 1,885 s each on 16 vCPUs (AMD EPYC, Intel Xeon)."]}